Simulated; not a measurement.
{"formula": "Ba3Bi2O7", "space_group": "I4/mmm", "property": "relaxed structure and formation energy", "method": {"name": "r²SCAN", "program": "dft", "known_error": "On oxides and halides in our tests, it missed measured formation enthalpies by 0.07 eV per atom and volumes by 1% on average. Its competing phases and elements may have used any of our builds. Put on one zero, their energies agreed within 0.13 meV per atom in nine of ten, but about one magnetic run in fifty ended in another state."}, "notes": ["A learned potential took the relaxation's first steps, and DFT finished it. No distortion of lower symmetry was looked for, except any that an order of spins or orbitals brings, so the crystal may be unstable against one.", "The values with spin–orbit coupling rest on a further run, with no atom moved. All the others leave it out. In our tests on four compounds of Pb, formation energies lay 0.12 eV per atom below measured enthalpies on average without the coupling, and 0.03 below with it.", "The hull is built from a list of measured and predicted phases of these elements, in the same method. Most of those were relaxed by a learned potential and then loosely by DFT, which in a few left the potential's cell as it was.", "Without spin–orbit coupling, which lowers free atoms of Tl, Pb, Bi and Po, the cohesive energy is too high.", "The states at the Fermi level are averaged over about 0.1 eV.", "A label such as Ba1 counts that element's sites, in the structure's order.", "The formation energy is relative to bcc Ba, rhombohedral Bi and O₂ molecules."], "caution": "Some of these results are doubtful; see the notes after them.", "structure": {"cell": {"a": 4.376, "c": 22.163}, "sites": [["Ba", "2a", 0, 0, 0], ["Ba", "4e", 0, 0, 0.186], ["Bi", "4e", 0, 0, 0.3998], ["O", "2b", 0, 0, 0.5], ["O", "4e", 0, 0, 0.3006], ["O", "8g", 0, 0.5, 0.0987]], "relaxed_in": "r²SCAN", "before_relaxation": {"source": "a calculated one from the Alexandria database", "space_group": "I4/mmm", "cell": {"a": 4.44, "c": 22.391}, "sites": [["Ba", "2a", 0, 0, 0], ["Ba", "4e", 0, 0, 0.1855], ["Bi", "4e", 0, 0, 0.3996], ["O", "2b", 0, 0, 0.5], ["O", "4e", 0, 0, 0.3006], ["O", "8g", 0, 0.5, 0.0993]]}}, "values": {"formation_energy_eV_per_atom": -2.123, "energy_above_hull_meV_per_atom": 21, "cohesive_energy_eV_per_atom": 4.67, "band_gap_eV": 0.0, "states_at_fermi_level_per_eV_per_atom": 0.15, "unenhanced_sommerfeld_coefficient_mJ_per_K2_per_mol_of_atoms": 0.34, "density_g_per_cm3": 7.37, "volume_Å3_per_atom": 17.68, "magnetic_order": "none", "formation_energy_with_spin_orbit_eV_per_atom": -2.043, "band_gap_with_spin_orbit_eV": 0.0, "states_at_fermi_level_with_spin_orbit_per_eV_per_atom": 0.15, "dimensions_of_bonding": 3, "is_polar": false, "nearest_neighbours_Å": {"Bi–O": 2.19, "Ba–O": 2.54}, "neighbours": {"Ba1": "12 O at 3.09 Å [BaO₁₂ cuboctahedron]", "Ba2": "9 O (1 at 2.54, 4 at 2.92 and 4 at 3.11 Å)", "Bi": "6 O (4 at 2.19, 1 at 2.20 and 1 at 2.22 Å) [BiO₆ octahedron]", "O1": "2 Bi at 2.22 Å (180° apart) and 4 Ba at 3.09 Å", "O2": "1 Bi at 2.20 Å and 5 Ba (1 at 2.54 and 4 at 3.11 Å)", "O3": "2 Bi at 2.19 Å (178° apart) and 4 Ba (2 at 2.92 and 2 at 3.09 Å)"}, "shortest_distances_of_other_pairs_Å": {"Ba–Bi": 3.63}, "lowest_mixture_of_other_formulas": [{"formula": "Ba4Bi3O10", "space_group": "P-1", "share_of_atoms": 0.708, "formation_energy_eV_per_atom": -2.099, "structure_is_by_analogy": true}, {"formula": "Ba2BiO4", "space_group": "P1", "share_of_atoms": 0.292, "formation_energy_eV_per_atom": -2.232, "structure_is_by_analogy": true}], "energy_above_that_mixture_meV_per_atom": 16}, "notes_on_the_results": {"notes": ["Through its 12 O, Ba1 shares faces with 6 Ba and 8 Bi, and corners with 12 Ba. Through its 9 O, Ba2 shares faces with 5 Ba and 4 Bi, edges with 4 Ba, and corners with 8 Ba and 1 Bi. Through its 6 O, Bi shares faces with 8 Ba, and corners with 1 Ba and 5 Bi (Bi–O–Bi 178 to 180°).", "The crystal lies 21 meV per atom above another structure of this formula, one built by analogy with a form of Ba₃Sn₂O₇, in space group P2_1/m. That structure has a formation energy of −2.144 eV per atom and 17.8 Å³ per atom, and is listed with 24 atoms in its primitive cell. On its own mesh of k-points, that structure's gap is 0.9 eV in r²SCAN (a full calculation, which looks between those k-points, may find it up to 1 eV narrower, or closed).", "No moments survive from a start with parallel spins. The first, coarse run had moments, which died in the relaxation.", "By the formula's charges, its Bi has a partly filled s shell, so in the real crystal those ions may split into two valences and open a gap. In our tests BaBiO₃, SrBiO₃ and BiO₂ were metals with one Bi site, but had gaps in lower forms with two."]}, "run_times": {"relaxation_and_ground_state": ["The learned potential PET-MAD, first guess at the structure, which DFT may not use (12 atoms): 17 s on 4 vCPUs (Intel Xeon).", "r²SCAN single point, 4 runs (12 atoms): from 4 s (100 k-points, light settings) to 17 s (512 k-points) on 4 vCPUs, summing to 39 s.", "r²SCAN relaxation, 2 runs (12 atoms, 243 k-points, spin-polarised, 5 steps): 34 to 38 s each on 4 vCPUs (Intel Xeon).", "r²SCAN single point with band energies (12 atoms, 243 k-points, bands at 127 k-points): 16 s on 4 vCPUs (Intel Xeon 6975P-C).", "r²SCAN single point with density of states (12 atoms, 147 k-points, 1,176-point k-mesh for the density of states): 28 s on 4 vCPUs (Intel Xeon 6975P-C).", "r²SCAN+SOC single point with density of states (12 atoms, 147 k-points, 1,176-point k-mesh for the density of states): 2.0 min on 4 vCPUs (Intel Xeon Platinum 8375C).", "Together these used 19 vCPU-minutes."]}}